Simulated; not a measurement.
{"formula": "Ta2PTe2", "space_group": "R-3m", "property": "relaxed structure and formation energy", "method": {"name": "r²SCAN+rVV10", "program": "dft", "known_error": "On layered crystals in our tests, it missed measured formation enthalpies by 0.08 eV per atom and volumes by 1.9% on average. Its competing phases and elements may have used any of our builds. Put on one zero, their energies agreed within 0.13 meV per atom in nine of ten, but about one magnetic run in fifty ended in another state."}, "notes": ["The values with spin–orbit coupling rest on a further run, with no atom moved. All the others leave it out.", "The hull is built from a list of measured and predicted phases of these elements, in the same method. Most of those were relaxed by a learned potential and then loosely by DFT, which in a few left the potential's cell as it was.", "In our tests the cohesive energies of 22 transition metals missed by 0.4 eV per atom on average, and a compound carries its elements' errors in proportion.", "The states at the Fermi level are averaged over about 0.1 eV.", "The formation energy is relative to bcc Ta, black P (measured enthalpies usually start from red P or else from white P, which lies higher) and trigonal Te.", "Our list of phases has no other structure of this formula, so none was compared."], "structure": {"cell": {"a": 3.689, "c": 29.401}, "sites": [["Ta", "6c", 0, 0, 0.375], ["P", "3a", 0, 0, 0], ["Te", "6c", 0, 0, 0.2269]], "relaxed_in": "r²SCAN+rVV10", "before_relaxation": {"source": "a calculated one from the Alexandria database", "space_group": "R-3m", "cell": {"a": 3.71, "c": 30.785}, "sites": [["Ta", "6c", 0, 0, 0.3733], ["P", "3a", 0, 0, 0], ["Te", "6c", 0, 0, 0.2309]]}}, "values": {"formation_energy_eV_per_atom": -0.589, "energy_above_hull_meV_per_atom": 87, "cohesive_energy_eV_per_atom": 5.64, "band_gap_eV": 0.0, "states_at_fermi_level_per_eV_per_atom": 0.38, "unenhanced_sommerfeld_coefficient_mJ_per_K2_per_mol_of_atoms": 0.9, "density_g_per_cm3": 9.32, "volume_Å3_per_atom": 23.1, "magnetic_order": "none", "formation_energy_with_spin_orbit_eV_per_atom": -0.579, "band_gap_with_spin_orbit_eV": 0.0, "states_at_fermi_level_with_spin_orbit_per_eV_per_atom": 0.45, "dimensions_of_bonding": 2, "is_polar": false, "nearest_neighbours_Å": {"Ta–P": 2.46, "Ta–Te": 2.86}, "neighbours": {"Ta": "3 P at 2.46 Å, 3 Te at 2.86 Å and 3 Ta at 3.24 Å [TaP₃Te₃ octahedron, angles 80 to 97°]", "P": "6 Ta at 2.46 Å", "Te": "3 Ta at 2.86 Å"}, "lowest_mixture_of_other_formulas": [{"formula": "TaTe2", "space_group": "C2/m", "share_of_atoms": 0.6, "formation_energy_eV_per_atom": -0.428, "structure_is_from": "the Materials Project"}, {"formula": "TaP", "space_group": "I4_1md", "share_of_atoms": 0.4, "formation_energy_eV_per_atom": -1.046, "structure_is_from": "the Materials Project"}], "energy_above_that_mixture_meV_per_atom": 87}, "notes_on_the_results": {"notes": ["DFT reaches this structure both by itself and after a learned potential has taken the relaxation's first steps. No distortion of lower symmetry was looked for, except any that an order of spins or orbitals brings, so the crystal may be unstable against one.", "Through its 3 P and 3 Te, Ta shares edges with 9 Ta, and corners with 3 Ta (Ta–P–Ta 180°).", "The strongest bonds, judged by their lengths, form layers, and the shortest contact between those is Te–Te at 4.13 Å.", "No lower state came from starting with parallel spins."]}, "run_times": {"relaxation_and_ground_state": ["The learned potential PET-MAD, first guess at the structure, which DFT may not use (5 atoms): 11 s on 4 vCPUs (Intel Xeon).", "r²SCAN+rVV10 single point, 5 runs (5 atoms): from 4 s (100 k-points, spin-polarised) to 7 s (432 k-points, spin-polarised, light settings) on 4 vCPUs (AMD EPYC), summing to 25 s.", "r²SCAN+rVV10 relaxation, 2 runs (5 atoms): 8 s (784 k-points, 5 steps) and 12 s (432 k-points, 8 steps) on 16 vCPUs (AMD EPYC).", "r²SCAN+rVV10 relaxation (5 atoms, 128 k-points, 5 steps): 7 s on 4 vCPUs (AMD EPYC).", "r²SCAN+rVV10 single point with band energies (5 atoms, 432 k-points, bands at 208 k-points): 6 s on 4 vCPUs (AMD EPYC).", "r²SCAN+rVV10 single point with density of states (5 atoms, 169 k-points, 1,352-point k-mesh for the density of states): 6 s on 4 vCPUs (AMD EPYC).", "r²SCAN+rVV10+SOC single point with density of states (5 atoms, 169 k-points, 1,352-point k-mesh for the density of states): 12 s on 16 vCPUs (AMD EPYC).", "Together these used 12 vCPU-minutes."]}}